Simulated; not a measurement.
{"formula": "Ag2MgSnSe4", "space_group": "I-42m", "property": "Seebeck coefficient against doping and temperature", "of": {"carriers": "electrons"}, "method": {"name": "Boltzmann equation at a constant relaxation time, on r²SCAN's bands with spin–orbit coupling and without rVV10", "program": "The DFT code and BoltzTraP2 26.3.1", "known_error": "In our tests on 18 doped crystals with gaps under 1 eV in r²SCAN, it missed 76 measured coefficients by 24 μV/K in the median, and nine in ten by under 100."}, "notes": ["BoltzTraP2 interpolated the bands from 138 k-points that symmetry leaves distinct, and misses further points near the edges by about 1 meV.", "The undoped values hang on the gap, and the coefficient above all on the assumption that electrons and holes have the same relaxation time. At 300 K they hold only for a perfect crystal, since a real one's defects can outnumber so few carriers.", "Each mass is that of one parabolic band with as many electrons and the same conductivity or Seebeck coefficient. Those are of the electrons alone, and count the undoped crystal's own among them.", "The values without an axis are for grains of all orientations side by side.", "While one sign of carrier conducts, the coefficient depends on how the relaxation time changes with energy, and not on its length. The second set of values has scattering in proportion to the density of states, which in doped crystals missed measurements by more, nearly always falling short, and sometimes had the wrong sign.", "Doping only moves the Fermi level in the static crystal's bands, which is crude at 10²¹ per cm³. Phonon drag and polarons are left out, and whether the crystal can be so doped or so heated isn't calculated.", "The remaining notes are on the crystal's structure and ground state.", "r²SCAN+rVV10 puts Cu's and Ag's filled d levels too high, so such a compound's gap is typically 0.6 to 1.1 eV too narrow, and can close."], "caution": "Some of these results are doubtful; see the notes after them.", "structure": {"cell": {"a": 5.906, "c": 12.373}, "sites": [["Ag", "4d", 0, 0.5, 0.25], ["Mg", "2a", 0, 0, 0], ["Sn", "2b", 0, 0, 0.5], ["Se", "8i", 0.2475, 0.2475, 0.3788]], "relaxed_in": "r²SCAN+rVV10", "starting_structure": "a calculated one, made by putting other elements into a structure from the Materials Project or the Crystallography Open Database and relaxing it with the learned potential PET-OMat"}, "values": {"net_doping_per_cm3": [1e+18, 1e+19, 1e+20, 1e+21], "seebeck_coefficient_microvolt_per_K": {"300 K": [-217, -78, -26, null], "600 K": [-299, -144, -55, null], "900 K": [-197, -190, -89, null]}, "seebeck_coefficient_with_scattering_by_density_of_states_microvolt_per_K": {"300 K": [-159, -33, 1, null], "600 K": [-239, -78, 2, null], "900 K": [-208, -117, -3, null]}, "seebeck_coefficient_by_axis_microvolt_per_K": {"a": {"300 K": [-216, -77, -26, null], "600 K": [-297, -143, -55, null], "900 K": [-190, -188, -91, null]}, "c": {"300 K": [-220, -81, -27, null], "600 K": [-303, -148, -55, null], "900 K": [-213, -194, -85, null]}}, "conductivity_over_relaxation_time_1e18_per_ohm_m_s": {"300 K": [0.22, 1.8, 9.8, null], "600 K": [0.2, 1.6, 9.5, null], "900 K": [0.51, 1.5, 8.9, null]}, "conductivity_over_relaxation_time_by_axis_1e18_per_ohm_m_s": {"a": {"300 K": [0.24, 1.9, 10, null], "600 K": [0.22, 1.7, 10, null], "900 K": [0.55, 1.6, 9.5, null]}, "c": {"300 K": [0.18, 1.5, 8.8, null], "600 K": [0.16, 1.4, 8.4, null], "900 K": [0.43, 1.3, 7.8, null]}}, "undoped_seebeck_coefficient_microvolt_per_K": {"300 K": -553, "600 K": -268, "900 K": -173}, "undoped_seebeck_coefficient_with_scattering_by_density_of_states_microvolt_per_K": {"300 K": -720, "600 K": -350, "900 K": -222}, "undoped_seebeck_coefficient_by_axis_microvolt_per_K": {"a": {"300 K": -558, "600 K": -266, "900 K": -165}, "c": {"300 K": -540, "600 K": -274, "900 K": -194}}, "undoped_conductivity_over_relaxation_time_1e18_per_ohm_m_s": {"300 K": 0.00027, "600 K": 0.058, "900 K": 0.45}, "undoped_conductivity_over_relaxation_time_by_axis_1e18_per_ohm_m_s": {"a": {"300 K": 0.0003, "600 K": 0.063, "900 K": 0.48}, "c": {"300 K": 0.00022, "600 K": 0.048, "900 K": 0.37}}, "undoped_carriers_of_each_sign_per_cm3": {"300 K": 1000000000000000.0, "600 K": 2.7e+17, "900 K": 2.5e+18}, "fermi_level_above_the_conduction_band_bottom_eV": {"300 K": [0.01, 0.13, 0.42, null], "600 K": [-0.05, 0.1, 0.4, null], "900 K": [-0.05, 0.06, 0.37, null]}, "conductivity_mass_in_electron_masses": {"300 K": [0.13, 0.16, 0.29, null], "600 K": [0.15, 0.17, 0.3, null], "900 K": [0.19, 0.2, 0.32, null]}, "seebeck_mass_in_electron_masses": {"300 K": [0.11, 0.13, 0.19, null], "600 K": [0.12, 0.13, 0.2, null], "900 K": [0.14, 0.15, 0.23, null]}, "highest_power_factor_over_relaxation_time_1e10_W_per_m_K2_s": {"300 K": 1.2, "600 K": 3.4, "900 K": 9.3}, "doping_at_that_power_factor_per_cm3": {"300 K": 3e+18, "600 K": 1e+19, "900 K": 2e+20}, "seebeck_coefficient_at_that_power_factor_microvolt_per_K": {"300 K": -134, "600 K": -131, "900 K": -81}, "with_a_coefficient_of_at_least_100_microvolt_per_K": {"highest_power_factor_over_relaxation_time_1e10_W_per_m_K2_s": {"900 K": 6.7}, "doping_at_that_power_factor_per_cm3": {"900 K": 7e+19}, "seebeck_coefficient_at_that_power_factor_microvolt_per_K": {"900 K": -101}}, "gap_of_these_bands_eV": 0.43}, "ground_state": {"method": "r²SCAN+rVV10", "program": "dft", "energy_above_hull_meV_per_atom": 32, "magnetic_order": "none"}, "notes_on_the_results": {"notes": ["The undoped crystal's own electrons and holes change the coefficient by 10 μV/K or more up to 10¹⁸ per cm³ at 600 K and up to 10¹⁹ at 900 K, and the second set's often at heavier doping and lower temperature too. Those values hang on the gap, and on giving electrons and holes the same relaxation time. r²SCAN usually makes a gap too narrow. HSE06 gives these bands a gap of 0.97 eV.", "The bands have a gap of 0.43 eV, against a gap of 0.48 eV without spin–orbit coupling.", "Within 0.3 eV of their bottom, the conduction bands have minima at Γ (one valley).", "A null Seebeck coefficient at one doping is where the Fermi level would lie over 0.5 eV beyond the gap, which wasn't calculated.", "The highest power factor is sought among the dopings of 10¹⁷ to 10²¹ per cm³ that give the coefficient the carriers' own sign, and leave the Fermi level within 0.5 eV of the gap. At 900 K it is still rising at one of those limits. At 900 K its coefficient is under 100 μV/K in size, so the carriers' own conduction of heat would leave a poor thermoelectric.", "The remaining notes are on the crystal's structure and ground state.", "Another structure of this formula, one from Alexandria in space group I-4, lies 13 meV per atom below the crystal."]}, "run_times": {"this_property": ["r²SCAN single point, 2 runs (8 atoms): 8 s (75 k-points) and 13 s (200 k-points) on 4 vCPUs (AMD EPYC).", "r²SCAN single point with band energies, 2 runs (8 atoms, 147 k-points): 10 s (bands at 3 k-points) and 21 s (bands at 70 k-points) on 4 vCPUs (AMD EPYC).", "r²SCAN+SOC single point with band energies, 4 runs (8 atoms, 5×5×5 k-mesh): from 34 s (bands at 12 k-points) to 1.8 min (bands at 86 k-points) on 4 vCPUs, summing to 4.2 min.", "BoltzTraP2, band interpolation and Boltzmann transport (8 atoms, 10 bands, 138 irreducible k-points): 8 s on 4 vCPUs (Intel Xeon).", "BoltzTraP2, band interpolation and search for valleys (8 atoms, 10 bands, 138 irreducible k-points): 7 s on 4 vCPUs (Intel Xeon).", "Together these used 21 vCPU-minutes."]}}